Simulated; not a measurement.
{"formula": "La2IrGa", "space_group": "P2_1/m", "property": "electric field gradients and quadrupole couplings", "method": {"name": "r²SCAN", "program": "dft", "known_error": "These runs use's own PAW data, which differ from the ground state's."}, "notes": ["The gradients are for atoms at rest. Vzz is the tensor's principal value of largest size. A coupling is the size of eQVzz/h, for the isotope's tabulated quadrupole moment Q (Stone, IAEA, INDC(NDS)-0833, 2021). A site's number counts its element's sites in the structure's order.", "Spin–orbit coupling is left out, which can move the gradients at and beside Ir. In our tests it moved some heavy elements' by next to nothing, and Bi's in Bi₂Se₃ by over half."], "caution": "Some of these results are doubtful; see the notes after them.", "structure": {"cell": {"a": 6.294, "b": 4.014, "c": 8.894, "beta": 110.5}, "sites": [["La", "2e", 0.1879, 0.25, 0.4063], ["La", "2e", 0.7264, 0.25, 0.9518], ["Ir", "2e", 0.1137, 0.25, 0.7913], ["Ga", "2e", 0.6548, 0.25, 0.2867]], "relaxed_in": "r²SCAN", "starting_structure": "a calculated one from the Alexandria database"}, "values": {"sites": {"La1": {"Vzz_1e21_V_per_m2": -3.61, "asymmetry": 0.41, "isotope": "139La", "quadrupole_coupling_size_MHz": 18.0, "highest_NQR_line_MHz": 3.78}, "La2": {"Vzz_1e21_V_per_m2": 3.95, "asymmetry": 0.9, "isotope": "139La", "quadrupole_coupling_size_MHz": 19.7, "highest_NQR_line_MHz": 3.85}, "Ir": {"Vzz_1e21_V_per_m2": -32.8, "asymmetry": 0.63, "Vzz_axis": "at 48° to its shortest bond (to Ga)", "isotope": "191Ir", "quadrupole_coupling_size_MHz": 647, "highest_NQR_line_MHz": 344}, "Ga": {"Vzz_1e21_V_per_m2": 4.17, "asymmetry": 0.58, "isotope": "69Ga", "quadrupole_coupling_size_MHz": 17.2, "highest_NQR_line_MHz": 9.09}}}, "ground_state": {"method": "r²SCAN", "program": "dft", "energy_above_hull_meV_per_atom": 38, "magnetic_order": "none"}, "notes_on_the_results": {"notes": ["By Löwdin's projections in the DFT code, Ir's d orbitals hold 8.06 electrons, and dxy + dx²−y² − (dxz + dyz)/2 − dz² is 0.00, with z along the axis of Vzz. These counts move charge from anions to cations, so they compare only between sites with like neighbours, and to about 0.03 electron. A positive imbalance makes Vzz more positive, but uneven p orbitals, which aren't counted, often outweigh it.", "The gradient at Ir is less sure than the known error says.", "At La1, La2 and Ga, a coarser mesh of k-points may change the gradient by up to a quarter, or by 0.04 × 10²¹ V/m² where it is small.", "Where the asymmetry is near 1, Vzz's sign and axis say little."]}, "run_times": {"this_property": ["r²SCAN single point with electric field gradients (8 atoms, 1,760 k-points): 31 s on 16 vCPUs (Intel Xeon).", "r²SCAN single point with electric field gradients on a coarser k-mesh as a check (8 atoms, 864 k-points): 2.0 min on 4 vCPUs (Intel Xeon).", "r²SCAN single point (8 atoms, 420 k-points): 11 s on 16 vCPUs (AMD EPYC).", "Together these used 19 vCPU-minutes."]}}